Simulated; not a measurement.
{"formula": "Ca3ZnO4", "space_group": "Pmn2_1", "property": "band gap", "method": {"name": "HSE06, without phonons or spin–orbit coupling, but for the values that name the coupling", "program": "dft", "known_error": "In our tests on 31 oxides and halides of Zn, Cd, Ga, In, Ge, Sn or Sb, HSE06's gap was nearly always narrower than the measured one, by 0.55 eV on average."}, "notes": ["Coordinates of k are in the reciprocal axes of the conventional cell."], "caution": "The crystal's structure or ground state is in some doubt; see the notes after the results.", "values": {"band_gap_eV": 3.98, "gap_type": "indirect", "valence_top_at": "zone-boundary point k = (0.5, 0.5, 0.5)", "conduction_bottom_at": "Γ", "least_direct_gap_eV": 4.18, "least_direct_gap_at": "Γ", "band_gap_with_spin_orbit_eV": 3.98}, "structure": {"cell": {"a": 7.629, "b": 6.614, "c": 4.788}, "sites": [["Ca", "2a", 0, 0.145, 0], ["Ca", "4b", 0.2483, 0.3285, 0.5002], ["Zn", "2a", 0, 0.8238, 0.4704], ["O", "2a", 0, 0.1318, 0.5076], ["O", "2a", 0, 0.819, 0.0384], ["O", "4b", 0.2354, 0.6782, 0.5083]], "relaxed_in": "r²SCAN", "starting_structure": "a calculated one from the Alexandria database"}, "ground_state": {"method": "r²SCAN", "program": "dft", "energy_above_hull_meV_per_atom": 122, "band_gap_eV": 2.93, "magnetic_order": "none"}, "notes_on_the_results": {"notes": ["Spin–orbit coupling doesn't change the gap in r²SCAN on this structure, and so is taken not to change HSE06's.", "The remaining notes are on the crystal's structure and ground state.", "Another structure of this formula, one built by analogy with a form of Ca₃CdO₄, in space group Cmmm, lies 36 meV per atom below the crystal."]}, "run_times": {"this_property": ["HSE06 single point with band energies (16 atoms, 54 k-points, bands at 6 k-points): 37 s on 16 vCPUs (AMD EPYC).", "r²SCAN+SOC single point with band energies (16 atoms, 54 k-points, with a search for the band edges over many further k-points): 60 s on 16 vCPUs (AMD EPYC).", "Together these used 26 vCPU-minutes.", "Of these, the runs added for a study of the band edges with spin–orbit coupling (methods run: r²SCAN+SOC) used 16 vCPU-minutes.", "A calculation may also rest on runs that weren't added for it."]}}